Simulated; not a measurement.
{"formula": "Ca4MgZn5", "space_group": "P4/mmm", "property": "plasma frequency and Fermi velocity", "method": {"name": "r²SCAN", "program": "The DFT code and BoltzTraP2 26.3.1", "known_error": "In our tests on 28 metals, its plasma frequencies missed the measured ones by 13% in the median and were mostly too high, most of all in the magnets Fe and FeSn, at 1.7 and 2.6 times the measured."}, "notes": ["BoltzTraP2 interpolated the bands from 4023 irreducible k-points. The sums over the Fermi surface are at 300 K, without spin–orbit coupling. The plasma frequency is Drude's, unscreened. All electrons are taken to have one mean free path λ, which isn't calculated. Correlations that make electrons heavier are left out."], "values": {"plasma_frequency_eV": 5.9, "rms_fermi_velocity_1e5_m_per_s": 7.21, "resistivity_times_mean_free_path_1e-16_ohm_m2": 11.2, "lowest_plasma_frequency_eV": 5.77, "highest_plasma_frequency_eV": 5.97, "resistivity_times_mean_free_path_along_best_axis_1e-16_ohm_m2": 11.1, "resistivity_times_mean_free_path_along_worst_axis_1e-16_ohm_m2": 11.4}, "structure": {"cell": {"a": 3.574, "c": 17.96}, "sites": [["Ca", "2g", 0, 0, 0.1891], ["Ca", "2g", 0, 0, 0.396], ["Mg", "1a", 0, 0, 0], ["Zn", "1d", 0.5, 0.5, 0.5], ["Zn", "2h", 0.5, 0.5, 0.0788], ["Zn", "2h", 0.5, 0.5, 0.2925]], "relaxed_in": "r²SCAN", "starting_structure": "a calculated one from the Alexandria database"}, "ground_state": {"method": "r²SCAN", "program": "dft", "energy_above_hull_meV_per_atom": 71, "magnetic_order": "none"}, "notes_on_the_results": {"notes": ["The plasma frequency is 5.97 eV in the ab plane and 5.77 along c, with a root mean square of 5.90. On their own k-mesh, these sums have 0.59 states per eV and atom at the Fermi level.", "The resistivity times λ is 11.1 × 10⁻¹⁶ Ω m² in the ab plane and 11.4 along c, with a harmonic mean of 11.2."]}, "run_times": {"this_property": ["r²SCAN single point with band energies (10 atoms, 256 k-points, bands at 45 k-points): 14 s on 4 vCPUs (AMD EPYC).", "r²SCAN single point with band energies, 11 runs (10 atoms, 256 k-points): from 9 s (bands at 255 k-points) to 44 s (bands at 2,011 k-points) on 16 vCPUs (AMD EPYC), summing to 3.6 min.", "BoltzTraP2, band interpolation and Boltzmann transport, 5 runs (10 atoms, 10 bands): from 11 s (45 irreducible k-points) to 35 s (1,512 irreducible k-points) on 4 vCPUs (AMD EPYC), summing to 1.7 min.", "BoltzTraP2, band interpolation and Boltzmann transport (10 atoms, 10 bands, 4,023 irreducible k-points): 2.0 min on 32 vCPUs (AMD EPYC).", "Together these used 2.2 vCPU-hours."]}}